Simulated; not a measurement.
{"formula": "Co3GeSe5", "space_group": "P2/m", "property": "plasma frequency and Fermi velocity", "method": {"name": "r²SCAN", "program": "The DFT code and BoltzTraP2 26.3.1", "known_error": "In our tests on 28 metals, its plasma frequencies missed the measured ones by 13% in the median and were mostly too high, most of all in the magnets Fe and FeSn, at 1.7 and 2.6 times the measured."}, "notes": ["BoltzTraP2 interpolated the bands from 1388 irreducible k-points. The sums over the Fermi surface are at 300 K, without spin–orbit coupling. The plasma frequency is Drude's, unscreened. All electrons are taken to have one mean free path λ, which isn't calculated. Correlations that make electrons heavier are left out.", "These are the figures of the magnetic order that is given, and can change much with that order.", "The remaining notes are on the crystal's structure and ground state.", "Without a U, r²SCAN can turn an insulating sulfide or selenide with moments into a metal, as r²SCAN did GaV₄S₈ in our tests, though most such metals had no gap in HSE06 either.", "r²SCAN can give a metal moments that are too large, or that the real one lacks, and can choose the wrong order."], "values": {"plasma_frequency_eV": 1.83, "rms_fermi_velocity_1e5_m_per_s": 2.96, "resistivity_times_mean_free_path_1e-16_ohm_m2": 47.7, "lowest_plasma_frequency_eV": 1.26, "highest_plasma_frequency_eV": 2.29, "resistivity_times_mean_free_path_along_best_axis_1e-16_ohm_m2": 31.7, "resistivity_times_mean_free_path_along_worst_axis_1e-16_ohm_m2": 84.0, "spin_polarisation_of_current_percent": 76}, "structure": {"cell": {"a": 5.769, "b": 3.595, "c": 14.479, "beta": 90.6}, "sites": [["Co", "1a", 0, 0, 0], ["Co", "1h", 0.5, 0.5, 0.5], ["Co", "2m", 0.0086, 0, 0.664], ["Co", "2n", 0.4968, 0.5, 0.1655], ["Ge", "2m", 0.361, 0, 0.2613], ["Se", "2m", 0.3743, 0, 0.9303], ["Se", "2m", 0.382, 0, 0.5976], ["Se", "2n", 0.1299, 0.5, 0.1003], ["Se", "2n", 0.1289, 0.5, 0.4275], ["Se", "2n", 0.1408, 0.5, 0.7614]], "relaxed_in": "r²SCAN", "starting_structure": "a calculated one from the Alexandria database"}, "ground_state": {"method": "r²SCAN", "program": "dft", "energy_above_hull_meV_per_atom": 26, "magnetic_order": "ferromagnetic"}, "notes_on_the_results": {"notes": ["The plasma frequency is 2.29 eV along b, 1.80 at 11° from [101] and 1.26 at 32° from a, with a root mean square of 1.83.", "The resistivity times λ is 31.7 × 10⁻¹⁶ Ω m² along b, 51.5 at 9° from [101] and 84.0 at 31° from a, with a harmonic mean of 47.7.", "The mean plasma frequency is 1.72 eV for the majority spin and 0.63 eV for the minority spin, which add in squares. In these sums the two spins have 0.22 and 0.02 states per eV and atom, with root-mean-square velocities of 2.91 and 3.51 × 10⁵ m/s. With one relaxation time, the current's spin polarisation is 76%, in favour of the majority spin."]}, "run_times": {"this_property": ["r²SCAN single point with band energies, 11 runs (18 atoms, 308 k-points, spin-polarised): from 45 s (bands at 75 k-points) to 5.6 min (bands at 320 k-points) on 16 vCPUs, summing to 27 min.", "BoltzTraP2, band interpolation and Boltzmann transport, 4 runs (18 atoms): from 3 s (12 bands, 75 irreducible k-points) to 13 s (13 bands, 1,388 irreducible k-points) on 4 vCPUs (AMD EPYC), summing to 23 s.", "Together these used 7.2 vCPU-hours."]}}